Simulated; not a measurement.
{"formula": "C14H32N2O8P2", "space_group": "P-1", "property": "spin–orbit splittings at the band edges", "method": {"name": "r²SCAN with spin–orbit coupling", "program": "dft", "known_error": "In our tests on 11 semiconductors with no atom heavier than tellurium, r²SCAN's split-off energies were typically 5% under the measured ones (in Carrier and Wei, arXiv:cond-mat/0403409), while its gaps are usually too narrow, and its spin splittings have had only one test against measurement (Sakano et al., arXiv:1205.3005)."}, "notes": ["The bands, and so the gap, were made self-consistent with spin–orbit coupling, with no atom moved.", "The crystal has an inversion, which with time reversal keeps every level twofold, so no band's spins are split.", "Coordinates of k are in the reciprocal axes of the conventional cell.", "The remaining notes are on the crystal's structure and ground state.", "In a crystal of molecules, the gap in r²SCAN+rVV10 was typically 35 to 45% narrower than by G₀W₀ in our tests."], "structure": {"cell": {"a": 8.284, "b": 8.538, "c": 8.462, "alpha": 106.85, "beta": 114.37, "gamma": 96.17}, "sites": [["C", "2i", -0.0039, 0.3701, 0.2459], ["C", "2i", 0.0421, 0.5495, 0.2586], ["C", "2i", 0.0967, 0.1878, 0.409], ["C", "2i", 0.2474, 0.1842, 0.5837], ["C", "2i", 0.2638, 0.7604, 0.2778], ["C", "2i", 0.4381, 0.795, 0.2644], ["C", "2i", 0.4974, 0.7473, 0.7647], ["H", "2i", -0.0058, 0.2814, 0.1213], ["H", "2i", 0.0371, 0.8465, 0.5953], ["H", "2i", 0.0722, 0.4326, 0.8552], ["H", "2i", 0.0618, 0.636, 0.3931], ["H", "2i", 0.095, 0.0968, 0.2857], ["H", "2i", 0.1404, 0.6614, 0.7634], ["H", "2i", 0.1571, 0.7958, 0.1747], ["H", "2i", 0.2149, 0.0622, 0.5978], ["H", "2i", 0.2043, 0.2245, 0.965], ["H", "2i", 0.2597, 0.2853, 0.707], ["H", "2i", 0.2866, 0.8366, 0.4177], ["H", "2i", 0.3336, 0.0285, 0.9263], ["H", "2i", 0.3669, 0.5059, 0.5791], ["H", "2i", 0.4002, 0.4619, 0.2777], ["H", "2i", 0.4268, 0.6991, 0.1379], ["H", "2i", 0.4632, 0.9199, 0.2546], ["P", "2i", 0.2714, 0.1102, 0.0536], ["O", "2i", 0.1299, 0.3542, 0.4083], ["O", "2i", 0.2056, 0.585, 0.2431], ["O", "2i", 0.3661, 0.8101, 0.7154], ["O", "2i", 0.4141, 0.208, 0.5741], ["N", "2i", 0.487, 0.5837, 0.6902]], "relaxed_in": "r²SCAN+rVV10", "starting_structure": "a measured one from the Crystallography Open Database"}, "values": {"r²SCAN_gap_without_the_coupling_eV": 4.61, "r²SCAN_gap_with_the_coupling_eV": 4.61, "valence_top_at": "near k = (−0.27, 0.46, 0.06)", "conduction_bottom_at": "Γ", "valence_spin_splitting_meV": 0, "valence_spin_splitting_coefficient_α_eV_Å": 0, "conduction_spin_splitting_meV": 0, "conduction_spin_splitting_coefficient_α_eV_Å": 0}, "ground_state": {"method": "r²SCAN+rVV10", "program": "dft", "energy_above_hull_meV_per_atom": 304, "magnetic_order": "none"}, "notes_on_the_results": {"notes": ["Without the coupling, neither edge is a threefold level that lies clear of the other bands, so no split-off energy is given.", "The remaining notes are on the crystal's structure and ground state.", "Its volume ends 6% smaller than in the measured structure from which it began. The calculation leaves out thermal and zero-point expansion."]}, "run_times": {"this_property": ["r²SCAN single point, 2 runs (58 atoms): 7 s (3×3×3 k-mesh) and 21 s (96 k-points) on 16 vCPUs (AMD EPYC).", "r²SCAN single point with band energies, 3 runs (58 atoms, 3×3×3 k-mesh): from 10 s (bands at 15 k-points) to 23 s (bands at 107 k-points) on 16 vCPUs (AMD EPYC), summing to 45 s.", "r²SCAN+SOC single point with band energies (58 atoms, 3×3×3 k-mesh, with a search for the band edges over many further k-points): 19 s on 16 vCPUs (AMD EPYC).", "Together these used 25 vCPU-minutes."]}}